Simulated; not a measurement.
{"formula": "CdZnTe2", "space_group": "R3m", "property": "point defect", "of": {"defect": "Ho on Cd's site"}, "method": {"name": "HSE06 supercell at one k-point, with the atoms held where r²SCAN+rVV10 left them after a search in PBEsol, and corrected for its size, with the 4f electrons of Ho held in the core, as many as Ho³⁺ has", "program": "VASP 6.6.1, with our DFT code for the band gap and the permittivities, and pydefect 0.10.1 for the correction", "known_error": "This sort of defect wasn't checked systematically, but donors' levels deeper than 0.1 eV were 0.3 eV from measured ones on average, and anion vacancies' 0.5 eV; any level at which the 4f shell of Ho gains or loses an electron is missing, and so is any charge that needs one."}, "notes": ["Charges from +1 to −1 were calculated, in a supercell of 48 atoms whose images lie 11.8 Å apart. There, at one mean-value k-point, away from Γ, VASP relaxed 13 defect structures with PBEsol, and then, with r²SCAN+rVV10, the best at each charge that the defect held. A relaxation stops, often at its first step in the second functional, once it is predicted to gain under 4 meV more in the first or 8 meV in the second, and that gain is counted. One that runs out of steps may have up to 50 meV left. The size correction (after Kumagai and Oba) uses a static permittivity of 10.5 to 10.7 by axis.", "The 4f electrons of Ho are held in the core, so any band edge, level or trapping that they would bring is left out.", "Only the nearest neighbours are listed, so longer bonds may be left out.", "A shallow level's depth isn't the hybrid's own, since the model takes its mass and permittivity from the study in r²SCAN.", "The remaining notes are on the crystal's structure and ground state.", "The gap in r²SCAN+rVV10 is typically 20 to 30% too narrow, by our tests.", "With spin–orbit coupling a gap in r²SCAN+rVV10 is usually too narrow, so it needn't be nearer the real one than the gap without."], "structure": {"cell": {"a": 4.446, "c": 21.933}, "sites": [["Cd", "3a", 0, 0, 0], ["Zn", "3a", 0, 0, 0.4977], ["Te", "3a", 0, 0, 0.128], ["Te", "3a", 0, 0, 0.6176]], "relaxed_in": "r²SCAN+rVV10", "starting_structure": "a calculated one from the Alexandria database"}, "values": {"host_band_gap_eV": 1.69, "stable_charges": [1, 0], "transition_levels": [{"charges": "+1/0", "above_valence_band_eV": 1.67, "below_conduction_band_eV": 0.01, "kind": "shallow donor"}]}, "ground_state": {"method": "r²SCAN+rVV10", "program": "our DFT code", "energy_above_hull_meV_per_atom": 21, "magnetic_order": "none"}, "notes_on_the_results": {"notes": ["VASP then ran HSE06 on three of the defect's structures and on the perfect cell, with the atoms held. Those are the states that were stable in r²SCAN or might become so, and the hybrid hasn't tested any other charge. The valence-band top is the perfect cell's highest level, moved by r²SCAN's step from its k-point to the true top, and the gap of 1.7 eV is HSE06's by our DFT code. These values leave out spin–orbit coupling, which narrows the ground state's gap by 0.27 eV.", "As the Fermi level rises through the gap, the defect's charge goes from +1 to 0. (+1/0) is shallow: no deeper state of its electron was found, and a hydrogen-like model with a calculated band mass of 0.12 free-electron masses binds it by roughly 0.015 eV. No negative state was found to be stable in the gap (though the crossing (+1/−1) lies only 0.20 eV inside the conduction band).", "Counting from the valence-band top, the study from r²SCAN+rVV10's energies, in the same gap, has (+1/0) shallow, about 0.015 eV from the conduction-band bottom by a hydrogen-like model.", "At a charge of +1, it has 4 Te at 2.88 to 2.92 Å, where Cd had 4 Te at 2.79 Å.", "The remaining notes are on the crystal's structure and ground state.", "Another structure of this formula, one from the Materials Project in space group I-42d, lies 18 meV per atom below the crystal."]}, "run_times": {"this_property": ["Our DFT code, r²SCAN single point, 2 runs (4 atoms): 6 s (108 k-points) and 7 s (338 k-points) on 4 vCPUs (AMD EPYC).", "Our DFT code, r²SCAN single point with band energies, 3 runs (4 atoms): from 4 s (108 k-points, bands at 3 k-points) to 15 s (196 k-points, bands at 4 k-points) on 4 vCPUs (AMD EPYC), summing to 27 s.", "Our DFT code, HSE06 single point (4 atoms, 108 k-points): 17 s on 16 vCPUs (AMD EPYC).", "Our DFT code, r²SCAN DFPT Γ-point phonons, permittivity and Born charges with their ground state (4 atoms, 196 k-points, 784-point k-mesh for the density and further k-points of its own for the field's response): 33 s on 16 vCPUs (AMD EPYC).", "pydefect, finite-size charge corrections, 14 runs: 2 to 3 s each on 4 vCPUs (AMD EPYC), summing to 39 s.", "Its runs, timed or not, include those on the perfect crystal, and the semilocal search for the defect's structures."]}}